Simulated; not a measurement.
{"material": "β-Al₁.₅In₀.₂₅Ga₀.₂₅O₃/β-Al₀.₇₅Ga₁.₂₅O₃ on β-Al₁.₅In₀.₂₅Ga₀.₂₅O₃(010)", "family": "junctions of β-Ga₂O₃'s alloys", "design": {"substrate": "beta-Al1.5In0.25Ga0.25O3", "face": "010", "first": "beta-Al1.5In0.25Ga0.25O3", "second": "beta-Al0.75Ga1.25O3"}, "junction": "β-Al₁.₅In₀.₂₅Ga₀.₂₅O₃/β-Al₀.₇₅Ga₁.₂₅O₃ on β-Al₁.₅In₀.₂₅Ga₀.₂₅O₃(010)", "structure": "β-gallia", "substrate": "β-Al₁.₅In₀.₂₅Ga₀.₂₅O₃", "face": "(010)", "method": {"program": "dft", "version": "0.2.0 for most permittivities and relaxations of superlattices", "settings": "PAW at 520 eV. Each layer is relaxed in r²SCAN as a strained bulk crystal. Its band edges are those of a dielectric-dependent hybrid, which is PBE0 with its share of exact exchange set once to the inverse of the layer's electronic permittivity in r²SCAN. r²SCAN adds the shifts from a finer k-mesh and from spin–orbit coupling. The potentials at the atoms of an r²SCAN superlattice line up the two layers, whose middles are held while the interfaces relax, and the barriers are the mean of its two interfaces'."}, "check_against_measurements": {"summary": "The barrier for electrons was compared with 10 measured junctions of β-(Al,Ga)₂O₃ on β-Ga₂O₃ (Bhuiyan et al., 2020, 2021 and 2023; Wakabayashi et al., 2018), each a valence offset from photoemission plus measured gaps, with up to 52% Al, which was rounded to eighths. Its mean error was 0.07 eV in a value and 0.12 eV in a change between two junctions, but nine of the ten come from one laboratory and are uncertain by 0.15 to 0.2 eV, and four are on (100), which isn't offered here since its calculated value depends by up to 0.2 eV on where the alloy's cell is cut. The barrier for holes, on which the type of alignment rests, failed its check, and the face's effect, alloys with In or more Al, other substrates and the gaps are unchecked.", "properties": {"barrier for electrons": {"bar": "met", "least_change_taken_as_resolved": "0.2 eV"}}, "failed": {"barrier for holes": "an error in a change of 0.133 eV, against a bar of 0.06 and 0.125 for predicting no change"}}, "warnings": "An alloy is one small ordered cell, the interfaces are undoped, and the atoms don't vibrate. Whether a layer could be grown, or would relax its strain, separate or take another structure, is untested.", "definitions": "The barrier for electrons is the second layer's conduction edge less the first's, and that for holes is the first's valence edge less the second's. Of the four methods, the last is the result, and the only one that the check against measurements speaks of. The substrate only sets the lattice in the plane. Strain is positive under tension, against a lattice that in an alloy is interpolated linearly between calculated ones.", "barriers_from_the_first_layer_into_the_second_eV": {"r²SCAN": {"electrons": -0.153, "holes": -0.039}, "HSE06": {"electrons": -0.087, "holes": -0.057}, "dielectric-dependent hybrid": {"electrons": -0.16, "holes": -0.215}, "that hybrid with spin–orbit coupling": {"electrons": -0.161, "holes": -0.215}}, "calculated_alignment": "straddling (type I)", "layers": [{"material": "β-Al₁.₅In₀.₂₅Ga₀.₂₅O₃", "is_an_ordered_model_of_an_alloy": true, "strains_along_the_cell_vectors_in_the_plane_percent": [0.0, 0.0], "principal_strains_in_the_plane_percent": [0.0, 0.0], "strain_along_the_growth_percent": 0.08, "mean_bonds_A": {"In–O": 2.127, "Al–O": 1.948, "Al–O in tetrahedra": 1.778, "Ga–O in tetrahedra": 1.824}, "electronic_permittivity_r2scan": 3.21, "share_of_exact_exchange": 0.312, "orbitals_of_the_edges_r2scan": {"valence": {"O 2p": 0.978, "Al 3p": 0.013}, "conduction": {"O 2s": 0.277, "O 2p": 0.119, "In 5s": 0.218, "Al 3s": 0.197, "Al 3p": 0.02, "Ga 4s": 0.159, "Ga 4p": 0.006}}, "gap_eV": {"r²SCAN": 3.889, "HSE06": 4.978, "dielectric-dependent hybrid": 6.357, "that hybrid with spin–orbit coupling": 6.358}, "structure_before_relaxing_A": {"symbols": ["O", "O", "O", "O", "O", "O", "O", "O", "O", "O", "O", "O", "In", "Al", "Al", "Al", "Al", "Al", "Ga", "Al"], "cell": [[5.719, 0.0, 0.0], [-2.825538, 11.7665, 0.0], [0.0, 0.0, 2.989]], "positions": [[0.162876, 1.941473, 0.0], [2.730979, 2.035605, 0.0], [0.068316, 5.836184, 0.0], [2.825146, 5.930316, 0.0], [0.162483, 9.730896, 0.0], [2.730585, 9.825028, 0.0], [4.237915, 0.047066, 1.4945], [1.575252, 3.847646, 1.4945], [4.143355, 3.941778, 1.4945], [-1.249893, 7.824723, 1.4945], [1.31821, 7.918855, 1.4945], [-1.344453, 11.719434, 1.4945], [2.962551, 4.00061, 0.0], [-0.069089, 7.76589, 0.0], [1.34368, 1.88264, 1.4945], [1.549782, 9.88386, 1.4945], [4.292307, 1.058985, 0.0], [-1.398845, 10.707515, 0.0], [0.013924, 4.824265, 1.4945], [2.879537, 6.942235, 1.4945]]}, "structure_after_relaxing_A": {"symbols": ["O", "O", "O", "O", "O", "O", "O", "O", "O", "O", "O", "O", "In", "Al", "Al", "Al", "Al", "Al", "Ga", "Al"], "cell": [[5.719, 0.0, 0.0], [-2.825538, 11.7665, 0.0], [0.0, 0.0, 2.991377]], "positions": [[0.130026, 1.704424, -0.0], [2.676046, 1.827926, -0.0], [0.146342, 5.991405, 0.0], [2.881606, 6.191232, 0.0], [0.140126, 9.754584, 0.0], [2.70518, 9.880491, 0.0], [4.210912, 0.00256, 1.495688], [1.424695, 3.702192, 1.495688], [4.318171, 3.898916, 1.495688], [-1.184681, 7.866078, 1.495688], [1.354309, 8.023661, 1.495688], [-1.382546, 11.601289, 1.495688], [2.917899, 4.030094, 0.0], [-0.014992, 7.859652, 0.0], [1.282607, 1.700144, 1.495688], [1.525015, 9.928914, 1.495688], [4.250602, 0.947341, -0.0], [-1.425714, 10.669448, -0.0], [0.052796, 4.944843, 1.495688], [2.926214, 7.139809, 1.495688]]}}, {"material": "β-Al₀.₇₅Ga₁.₂₅O₃", "is_an_ordered_model_of_an_alloy": true, "strains_along_the_cell_vectors_in_the_plane_percent": [-0.33, 0.12], "principal_strains_in_the_plane_percent": [-0.45, 0.41], "strain_along_the_growth_percent": -0.62, "mean_bonds_A": {"Al–O": 1.932, "Ga–O": 1.984, "Ga–O in tetrahedra": 1.84}, "electronic_permittivity_r2scan": 3.44, "share_of_exact_exchange": 0.29, "orbitals_of_the_edges_r2scan": {"valence": {"O 2p": 0.985, "Ga 4p": 0.005, "Ga 3d": 0.005}, "conduction": {"O 2s": 0.309, "O 2p": 0.053, "Al 3s": 0.129, "Ga 4s": 0.496, "Ga 4p": 0.01}}, "gap_eV": {"r²SCAN": 3.697, "HSE06": 4.833, "dielectric-dependent hybrid": 5.981, "that hybrid with spin–orbit coupling": 5.982}, "structure_before_relaxing_A": {"symbols": ["O", "O", "O", "O", "O", "O", "O", "O", "O", "O", "O", "O", "Al", "Al", "Al", "Ga", "Ga", "Ga", "Ga", "Ga"], "cell": [[5.719, 0.0, 0.0], [-2.825538, 11.7665, 0.0], [0.0, 0.0, 2.991347]], "positions": [[0.162876, 1.941473, 0.0], [2.730979, 2.035605, 0.0], [0.068316, 5.836184, 0.0], [2.825146, 5.930316, 0.0], [0.162483, 9.730896, 0.0], [2.730585, 9.825028, 0.0], [4.237915, 0.047066, 1.495674], [1.575252, 3.847646, 1.495674], [4.143355, 3.941778, 1.495674], [-1.249893, 7.824723, 1.495674], [1.31821, 7.918855, 1.495674], [-1.344453, 11.719434, 1.495674], [2.962551, 4.00061, 0.0], [-0.069089, 7.76589, 0.0], [1.34368, 1.88264, 1.495674], [1.549782, 9.88386, 1.495674], [4.292307, 1.058985, 0.0], [-1.398845, 10.707515, 0.0], [0.013924, 4.824265, 1.495674], [2.879537, 6.942235, 1.495674]]}, "structure_after_relaxing_A": {"symbols": ["O", "O", "O", "O", "O", "O", "O", "O", "O", "O", "O", "O", "Al", "Al", "Al", "Ga", "Ga", "Ga", "Ga", "Ga"], "cell": [[5.719, 0.0, 0.0], [-2.825538, 11.7665, 0.0], [0.0, 0.0, 2.972425]], "positions": [[0.217206, 1.959888, 0.0], [2.717148, 2.082884, 0.0], [0.051843, 5.877595, 0.0], [2.824013, 5.84559, 0.0], [0.133883, 9.677231, 0.0], [2.755814, 9.813801, 0.0], [4.246524, 0.048919, 1.486212], [1.586582, 3.825942, 1.486212], [4.099247, 3.938202, 1.486212], [-1.221474, 7.777508, 1.486212], [1.283667, 7.883588, 1.486212], [-1.338524, 11.815208, 1.486212], [2.933981, 3.998677, 0.0], [-0.066122, 7.737208, 0.0], [1.376069, 1.911832, 1.486212], [1.533847, 9.881689, 1.486212], [4.314414, 1.117067, 0.0], [-1.390111, 10.745139, 0.0], [-0.005967, 4.809296, 1.486212], [2.882574, 6.917743, 1.486212]]}}], "superlattice": {"thicknesses_A": {"β-Al₀.₇₅Ga₁.₂₅O₃": 10.4, "β-Al₁.₅In₀.₂₅Ga₀.₂₅O₃": 10.5}, "atoms_held": [2, 5, 9, 12, 16, 19, 22, 25, 29, 32, 36, 39, 44, 47, 50, 53, 58, 61, 64, 67, 71, 74, 78, 81, 85, 88, 93, 96, 100, 103, 107, 110, 113, 116, 121, 124, 127, 130, 135, 138], "structure_before_relaxing_A": {"symbols": ["O", "O", "O", "O", "O", "O", "O", "O", "O", "O", "O", "O", "O", "O", "O", "O", "O", "O", "O", "O", "O", "O", "O", "O", "O", "O", "O", "O", "O", "O", "O", "O", "O", "O", "O", "O", "O", "O", "O", "O", "O", "O", "Al", "Al", "Al", "Al", "Al", "Al", "Al", "Al", "Al", "Al", "Ga", "Ga", "Ga", "Ga", "Ga", "Ga", "Ga", "Ga", "Ga", "Ga", "Ga", "Ga", "Ga", "Ga", "Ga", "Ga", "Ga", "Ga", "O", "O", "O", "O", "O", "O", "O", "O", "O", "O", "O", "O", "O", "O", "O", "O", "O", "O", "O", "O", "O", "O", "O", "O", "O", "O", "O", "O", "O", "O", "O", "O", "O", "O", "O", "O", "O", "O", "O", "O", "O", "O", "In", "In", "In", "Al", "Al", "Al", "Al", "Al", "Al", "Al", "Al", "Al", "Al", "Al", "Al", "Al", "Al", "Al", "Al", "Al", "Al", "Ga", "Ga", "Ga", "Ga", "Al", "Al", "Al"], "cell": [[5.719, 0.0, 0.0], [-2.825538, 11.7665, 0.0], [0.0, 0.0, 20.873307]], "positions": [[0.217206, 1.959888, 0.0], [0.217206, 1.959888, 2.972425], [0.217206, 1.959888, 5.94485], [0.217206, 1.959888, 8.917275], [2.717148, 2.082884, 2.972425], [2.717148, 2.082884, 5.94485], [2.717148, 2.082884, 8.917275], [0.051843, 5.877595, 0.0], [0.051843, 5.877595, 2.972425], [0.051843, 5.877595, 5.94485], [0.051843, 5.877595, 8.917275], [2.824013, 5.84559, 2.972425], [2.824013, 5.84559, 5.94485], [2.824013, 5.84559, 8.917275], [0.133883, 9.677231, 0.0], [0.133883, 9.677231, 2.972425], [0.133883, 9.677231, 5.94485], [0.133883, 9.677231, 8.917275], [2.755814, 9.813801, 2.972425], [2.755814, 9.813801, 5.94485], [2.755814, 9.813801, 8.917275], [4.246524, 0.048919, 1.486212], [4.246524, 0.048919, 4.458637], [4.246524, 0.048919, 7.431062], [1.586582, 3.825942, 1.486212], [1.586582, 3.825942, 4.458637], [1.586582, 3.825942, 7.431062], [1.586582, 3.825942, 10.403487], [4.099247, 3.938202, 1.486212], [4.099247, 3.938202, 4.458637], [4.099247, 3.938202, 7.431062], [-1.221474, 7.777508, 1.486212], [-1.221474, 7.777508, 4.458637], [-1.221474, 7.777508, 7.431062], [-1.221474, 7.777508, 10.403487], [1.283667, 7.883588, 1.486212], [1.283667, 7.883588, 4.458637], [1.283667, 7.883588, 7.431062], [1.487014, 0.048708, 1.486212], [1.487014, 0.048708, 4.458637], [1.487014, 0.048708, 7.431062], [1.487014, 0.048708, 10.403487], [2.933981, 3.998677, 0.0], [2.933981, 3.998677, 2.972425], [2.933981, 3.998677, 5.94485], [2.933981, 3.998677, 8.917275], [-0.066122, 7.737208, 2.972425], [-0.066122, 7.737208, 5.94485], [-0.066122, 7.737208, 8.917275], [1.376069, 1.911832, 1.486212], [1.376069, 1.911832, 4.458637], [1.376069, 1.911832, 7.431062], [1.533847, 9.881689, 1.486212], [1.533847, 9.881689, 4.458637], [1.533847, 9.881689, 7.431062], [1.533847, 9.881689, 10.403487], [4.314414, 1.117067, 0.0], [4.314414, 1.117067, 2.972425], [4.314414, 1.117067, 5.94485], [4.314414, 1.117067, 8.917275], [-1.390111, 10.745139, 2.972425], [-1.390111, 10.745139, 5.94485], [-1.390111, 10.745139, 8.917275], [-0.005967, 4.809296, 1.486212], [-0.005967, 4.809296, 4.458637], [-0.005967, 4.809296, 7.431062], [2.882574, 6.917743, 1.486212], [2.882574, 6.917743, 4.458637], [2.882574, 6.917743, 7.431062], [2.882574, 6.917743, 10.403487], [0.130026, 1.704424, 11.899176], [0.130026, 1.704424, 14.890553], [0.130026, 1.704424, 17.88193], [2.676046, 1.827926, 11.899176], [2.676046, 1.827926, 14.890553], [2.676046, 1.827926, 17.88193], [2.676046, 1.827926, 0.0], [0.146342, 5.991405, 11.899176], [0.146342, 5.991405, 14.890553], [0.146342, 5.991405, 17.88193], [2.881606, 6.191232, 11.899176], [2.881606, 6.191232, 14.890553], [2.881606, 6.191232, 17.88193], [2.881606, 6.191232, 0.0], [0.140126, 9.754584, 11.899176], [0.140126, 9.754584, 14.890553], [0.140126, 9.754584, 17.88193], [2.70518, 9.880491, 11.899176], [2.70518, 9.880491, 14.890553], [2.70518, 9.880491, 17.88193], [2.70518, 9.880491, 0.0], [4.210912, 0.00256, 10.403487], [4.210912, 0.00256, 13.394864], [4.210912, 0.00256, 16.386241], [4.210912, 0.00256, 19.377618], [1.424695, 3.702192, 13.394864], [1.424695, 3.702192, 16.386241], [1.424695, 3.702192, 19.377618], [4.318171, 3.898916, 10.403487], [4.318171, 3.898916, 13.394864], [4.318171, 3.898916, 16.386241], [4.318171, 3.898916, 19.377618], [-1.184681, 7.866078, 13.394864], [-1.184681, 7.866078, 16.386241], [-1.184681, 7.866078, 19.377618], [1.354309, 8.023661, 10.403487], [1.354309, 8.023661, 13.394864], [1.354309, 8.023661, 16.386241], [1.354309, 8.023661, 19.377618], [-1.382546, 11.601289, 13.394864], [-1.382546, 11.601289, 16.386241], [-1.382546, 11.601289, 19.377618], [2.917899, 4.030094, 11.899176], [2.917899, 4.030094, 14.890553], [2.917899, 4.030094, 17.88193], [-0.014992, 7.859652, 11.899176], [-0.014992, 7.859652, 14.890553], [-0.014992, 7.859652, 17.88193], [-0.014992, 7.859652, 0.0], [1.282607, 1.700144, 10.403487], [1.282607, 1.700144, 13.394864], [1.282607, 1.700144, 16.386241], [1.282607, 1.700144, 19.377618], [1.525015, 9.928914, 13.394864], [1.525015, 9.928914, 16.386241], [1.525015, 9.928914, 19.377618], [4.250602, 0.947341, 11.899176], [4.250602, 0.947341, 14.890553], [4.250602, 0.947341, 17.88193], [-1.425714, 10.669448, 11.899176], [-1.425714, 10.669448, 14.890553], [-1.425714, 10.669448, 17.88193], [-1.425714, 10.669448, 0.0], [0.052796, 4.944843, 10.403487], [0.052796, 4.944843, 13.394864], [0.052796, 4.944843, 16.386241], [0.052796, 4.944843, 19.377618], [2.926214, 7.139809, 13.394864], [2.926214, 7.139809, 16.386241], [2.926214, 7.139809, 19.377618]]}, "structure_after_relaxing_A": {"symbols": ["O", "O", "O", "O", "O", "O", "O", "O", "O", "O", "O", "O", "O", "O", "O", "O", "O", "O", "O", "O", "O", "O", "O", "O", "O", "O", "O", "O", "O", "O", "O", "O", "O", "O", "O", "O", "O", "O", "O", "O", "O", "O", "Al", "Al", "Al", "Al", "Al", "Al", "Al", "Al", "Al", "Al", "Ga", "Ga", "Ga", "Ga", "Ga", "Ga", "Ga", "Ga", "Ga", "Ga", "Ga", "Ga", "Ga", "Ga", "Ga", "Ga", "Ga", "Ga", "O", "O", "O", "O", "O", "O", "O", "O", "O", "O", "O", "O", "O", "O", "O", "O", "O", "O", "O", "O", "O", "O", "O", "O", "O", "O", "O", "O", "O", "O", "O", "O", "O", "O", "O", "O", "O", "O", "O", "O", "O", "O", "In", "In", "In", "Al", "Al", "Al", "Al", "Al", "Al", "Al", "Al", "Al", "Al", "Al", "Al", "Al", "Al", "Al", "Al", "Al", "Al", "Ga", "Ga", "Ga", "Ga", "Al", "Al", "Al"], "cell": [[5.719, 0.0, 0.0], [-2.825538, 11.7665, 0.0], [0.0, 0.0, 20.873307]], "positions": [[0.20977, 1.852217, -0.012314], [0.226449, 1.929407, 2.953748], [0.217206, 1.959888, 5.94485], [0.225823, 1.862485, 8.919246], [2.714457, 2.073687, 2.960945], [2.717148, 2.082884, 5.94485], [2.709086, 2.045201, 8.902037], [0.082221, 5.941577, 0.031676], [0.051009, 5.890093, 2.977399], [0.051843, 5.877595, 5.94485], [0.074607, 5.934399, 8.883038], [2.811304, 5.857179, 2.953249], [2.824013, 5.84559, 5.94485], [2.822855, 5.864554, 8.955149], [0.107008, 9.720516, -0.058477], [0.136506, 9.677723, 2.970611], [0.133883, 9.677231, 5.94485], [0.143596, 9.694008, 8.909468], [2.75314, 9.82302, 2.962348], [2.755814, 9.813801, 5.94485], [2.743851, 9.809124, 8.934388], [4.225984, 0.0358, 1.47943], [4.246524, 0.048919, 4.458637], [4.246989, 0.044232, 7.429254], [1.572492, 3.821014, 1.479934], [1.586582, 3.825942, 4.458637], [1.579374, 3.821248, 7.425547], [1.520474, 3.762937, 10.277359], [4.084333, 3.974451, 1.514125], [4.099247, 3.938202, 4.458637], [4.098585, 3.947795, 7.395375], [-1.2306, 7.802749, 1.478383], [-1.221474, 7.777508, 4.458637], [-1.228787, 7.790584, 7.427402], [-1.19565, 7.842632, 10.400663], [1.290686, 7.915147, 1.464624], [1.283667, 7.883588, 4.458637], [1.28714, 7.891518, 7.425907], [1.47994, -0.031203, 1.408696], [1.487014, 0.048708, 4.458637], [1.491931, 0.026559, 7.438022], [1.460483, -0.067521, 10.477112], [2.911447, 3.996573, 0.059569], [2.924429, 3.999307, 2.983687], [2.933981, 3.998677, 5.94485], [2.920832, 3.979548, 8.844744], [-0.070392, 7.754884, 2.971216], [-0.066122, 7.737208, 5.94485], [-0.056547, 7.783149, 8.902491], [1.374327, 1.853666, 1.459531], [1.376069, 1.911832, 4.458637], [1.3741, 1.880909, 7.437371], [1.552311, 9.890742, 1.45229], [1.533847, 9.881689, 4.458637], [1.535603, 9.888232, 7.430842], [1.540753, 9.912188, 10.441136], [4.288518, 1.055852, -0.043099], [4.312693, 1.104411, 2.961752], [4.314414, 1.117067, 5.94485], [4.298807, 1.086197, 8.936873], [-1.386212, 10.746813, 2.95686], [-1.390111, 10.745139, 5.94485], [-1.397, 10.726808, 8.929514], [-0.011607, 4.828516, 1.489872], [-0.005967, 4.809296, 4.458637], [-0.009123, 4.819418, 7.428808], [2.880483, 6.915873, 1.449617], [2.882574, 6.917743, 4.458637], [2.880961, 6.917438, 7.438993], [2.898818, 7.015583, 10.402916], [0.138043, 1.794719, 11.903596], [0.130026, 1.704424, 14.890553], [0.131308, 1.759821, 17.889581], [2.693103, 1.863201, 11.900994], [2.676046, 1.827926, 14.890553], [2.686964, 1.851754, 17.885651], [2.706369, 2.039995, 0.003188], [0.08576, 5.923748, 11.862236], [0.146342, 5.991405, 14.890553], [0.103125, 5.932707, 17.9236], [2.853223, 6.120127, 12.00119], [2.881606, 6.191232, 14.890553], [2.85953, 6.162446, 17.843974], [2.822534, 5.911912, -0.109035], [0.117833, 9.734497, 11.947839], [0.140126, 9.754584, 14.890553], [0.127911, 9.732686, 17.897758], [2.743489, 9.865175, 11.972844], [2.70518, 9.880491, 14.890553], [2.707201, 9.884896, 17.872145], [2.742992, 9.886279, -0.081788], [4.22901, 0.052703, 10.453604], [4.218798, 0.010582, 13.394093], [4.210912, 0.00256, 16.386241], [4.212799, -0.006999, 19.327704], [1.449506, 3.705983, 13.375909], [1.424695, 3.702192, 16.386241], [1.510411, 3.759566, 19.50211], [4.209494, 3.909514, 10.177311], [4.324221, 3.870986, 13.381733], [4.318171, 3.898916, 16.386241], [4.196984, 3.916679, 19.594556], [-1.185054, 7.849048, 13.400246], [-1.184681, 7.866078, 16.386241], [-1.227655, 7.794129, 19.384252], [1.283705, 7.93931, 10.414231], [1.343424, 8.012259, 13.400197], [1.354309, 8.023661, 16.386241], [1.34788, 7.973552, 19.380417], [-1.377412, 11.634106, 13.411839], [-1.382546, 11.601289, 16.386241], [-1.36493, 11.667757, 19.363011], [2.965312, 4.026057, 11.837116], [2.917899, 4.030094, 14.890553], [2.944661, 4.036416, 17.936023], [-0.03875, 7.812183, 11.902645], [-0.014992, 7.859652, 14.890553], [-0.036407, 7.819187, 17.90057], [-0.060015, 7.796486, -0.006048], [1.33, 1.80182, 10.429436], [1.292174, 1.737569, 13.409907], [1.282607, 1.700144, 16.386241], [1.328503, 1.780506, 19.364991], [1.515163, 9.9226, 13.411036], [1.525015, 9.928914, 16.386241], [1.518165, 9.901532, 19.353502], [4.274916, 0.998628, 11.932715], [4.250602, 0.947341, 14.890553], [4.263366, 0.966747, 17.864979], [-1.410835, 10.69314, 11.929415], [-1.425714, 10.669448, 14.890553], [-1.423868, 10.678741, 17.890814], [-1.407381, 10.708821, -0.033595], [0.028516, 4.865307, 10.351666], [0.060669, 4.927526, 13.39429], [0.052796, 4.944843, 16.386241], [0.019476, 4.869988, 19.436199], [2.920036, 7.14457, 13.420009], [2.926214, 7.139809, 16.386241], [2.893904, 7.029187, 19.37648]]}}, "run_times": ["r²SCAN relaxation of a strained layer in the DFT code, 2 runs (20 atoms): 33 to 43 s each on 16 vCPUs (AMD EPYC).", "r²SCAN bands and permittivity of a strained layer in the DFT code, 2 runs (20 atoms): 63 to 91 s each on 16 vCPUs (AMD EPYC).", "r²SCAN, HSE06, dielectric-dependent hybrid and spin–orbit levels of a strained layer in the DFT code, 2 runs (20 atoms): 78 to 115 s each on 16 vCPUs (AMD EPYC).", "r²SCAN relaxation of the superlattice (140 atoms): 105 s on 16 vCPUs (AMD EPYC)."]}